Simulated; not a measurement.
{"formula": "CdIn2GeN4", "space_group": "I-42m", "property": "Seebeck coefficient against doping and temperature", "of": {"carriers": "electrons"}, "method": {"name": "Boltzmann equation at a constant relaxation time, on r²SCAN's bands with spin–orbit coupling", "program": "The DFT code and BoltzTraP2 26.3.1", "known_error": "In our tests on 18 doped crystals with gaps under 1 eV in r²SCAN, it missed 76 measured coefficients by 24 μV/K in the median, and nine in ten by under 100."}, "notes": ["BoltzTraP2 interpolated the bands from 203 k-points that symmetry leaves distinct, and misses further points near the edges by about 1 meV.", "The undoped values hang on the gap, and the coefficient above all on the assumption that electrons and holes have the same relaxation time. At 300 K they hold only for a perfect crystal, since a real one's defects can outnumber so few carriers. At 300 K the coefficient can be tens of μV/K off, since the sums count no state over 18 kT from the Fermi level.", "Each mass is that of one parabolic band with as many electrons and the same conductivity or Seebeck coefficient. Those are of the electrons alone, and count the undoped crystal's own among them.", "The values without an axis are for grains of all orientations side by side.", "While one sign of carrier conducts, the coefficient depends on how the relaxation time changes with energy, and not on its length. The second set of values has scattering in proportion to the density of states, which in doped crystals missed measurements by more, nearly always falling short, and sometimes had the wrong sign.", "The highest power factor is sought among the dopings of 10¹⁷ to 10²¹ per cm³ that give the coefficient the carriers' own sign, and leave the Fermi level within 0.5 eV of the gap.", "Doping only moves the Fermi level in the static crystal's bands, which is crude at 10²¹ per cm³. Phonon drag and polarons are left out, and whether the crystal can be so doped or so heated isn't calculated."], "caution": "Some of these results are doubtful; see the notes after them.", "structure": {"cell": {"a": 4.97, "c": 9.271}, "sites": [["Cd", "2a", 0, 0, 0], ["In", "4d", 0, 0.5, 0.25], ["Ge", "2b", 0, 0, 0.5], ["N", "8i", 0.2158, 0.2158, 0.3821]], "relaxed_in": "r²SCAN", "starting_structure": "a calculated one from the Alexandria database"}, "values": {"net_doping_per_cm3": [1e+18, 1e+19, 1e+20, 1e+21], "seebeck_coefficient_microvolt_per_K": {"300 K": [-168, -55, null, null], "600 K": [-248, -107, null, null], "900 K": [-185, -146, null, null]}, "seebeck_coefficient_with_scattering_by_density_of_states_microvolt_per_K": {"300 K": [-113, -18, null, null], "600 K": [-185, -47, null, null], "900 K": [-150, -77, null, null]}, "seebeck_coefficient_by_axis_microvolt_per_K": {"a": {"300 K": [-169, -56, null, null], "600 K": [-249, -109, null, null], "900 K": [-182, -148, null, null]}, "c": {"300 K": [-166, -54, null, null], "600 K": [-246, -105, null, null], "900 K": [-191, -144, null, null]}}, "conductivity_over_relaxation_time_1e18_per_ohm_m_s": {"300 K": [0.34, 2.5, null, null], "600 K": [0.32, 2.4, null, null], "900 K": [0.86, 2.3, null, null]}, "conductivity_over_relaxation_time_by_axis_1e18_per_ohm_m_s": {"a": {"300 K": [0.31, 2.4, null, null], "600 K": [0.29, 2.2, null, null], "900 K": [0.81, 2.2, null, null]}, "c": {"300 K": [0.39, 2.8, null, null], "600 K": [0.36, 2.6, null, null], "900 K": [0.94, 2.5, null, null]}}, "undoped_seebeck_coefficient_microvolt_per_K": {"300 K": -608, "600 K": -281, "900 K": -181}, "undoped_seebeck_coefficient_with_scattering_by_density_of_states_microvolt_per_K": {"300 K": -697, "600 K": -285, "900 K": -162}, "undoped_seebeck_coefficient_by_axis_microvolt_per_K": {"a": {"300 K": -622, "600 K": -275, "900 K": -176}, "c": {"300 K": -587, "600 K": -292, "900 K": -190}}, "undoped_conductivity_over_relaxation_time_1e18_per_ohm_m_s": {"300 K": 0.00031, "600 K": 0.099, "900 K": 0.75}, "undoped_conductivity_over_relaxation_time_by_axis_1e18_per_ohm_m_s": {"a": {"300 K": 0.00029, "600 K": 0.093, "900 K": 0.71}, "c": {"300 K": 0.00037, "600 K": 0.11, "900 K": 0.83}}, "undoped_carriers_of_each_sign_per_cm3": {"300 K": 800000000000000.0, "600 K": 3.1e+17, "900 K": 2.9e+18}, "fermi_level_above_the_conduction_band_bottom_eV": {"300 K": [0.04, 0.19, null, null], "600 K": [-0.01, 0.17, null, null], "900 K": [0.02, 0.15, null, null]}, "conductivity_mass_in_electron_masses": {"300 K": [0.083, 0.11, null, null], "600 K": [0.097, 0.12, null, null], "900 K": [0.12, 0.13, null, null]}, "seebeck_mass_in_electron_masses": {"300 K": [0.072, 0.087, null, null], "600 K": [0.079, 0.091, null, null], "900 K": [0.09, 0.097, null, null]}, "highest_power_factor_over_relaxation_time_1e10_W_per_m_K2_s": {"300 K": 0.99, "600 K": 2.8, "900 K": 5.2}, "doping_at_that_power_factor_per_cm3": {"300 K": 2e+18, "600 K": 7e+18, "900 K": 2e+19}, "seebeck_coefficient_at_that_power_factor_microvolt_per_K": {"300 K": -135, "600 K": -129, "900 K": -113}, "gap_of_these_bands_eV": 0.45}, "ground_state": {"method": "r²SCAN", "program": "dft", "energy_above_hull_meV_per_atom": 13, "magnetic_order": "none"}, "notes_on_the_results": {"notes": ["The undoped crystal's own electrons and holes change the coefficient by 10 μV/K or more up to 10¹⁸ per cm³ at 600 K and up to 10¹⁸ at 900 K, and the second set's often at heavier doping and lower temperature too. Those values hang on the gap, and on giving electrons and holes the same relaxation time. r²SCAN usually makes a gap too narrow. HSE06 gives these bands a gap of 1.16 eV.", "The bands have a gap of 0.45 eV, against a gap of 0.45 eV without spin–orbit coupling.", "Within 0.3 eV of their bottom, the conduction bands have minima at Γ (one valley).", "A null Seebeck coefficient at one doping is where the Fermi level would lie over 0.5 eV beyond the gap, which wasn't calculated.", "The remaining notes are on the crystal's structure and ground state.", "In r²SCAN, a gap as narrow as this crystal's is often half the real one, or less."]}, "run_times": {"this_property": ["r²SCAN+SOC single point with band energies, 3 runs (8 atoms, 144 k-points): from 8 s (bands at 39 k-points) to 15 s (bands at 136 k-points) on 16 vCPUs (AMD EPYC), summing to 32 s.", "r²SCAN+SOC single point with band energies (8 atoms, 144 k-points, bands at 8 k-points): 42 s on 4 vCPUs (Intel Xeon).", "BoltzTraP2, band interpolation and Boltzmann transport (8 atoms, 10 bands, 203 irreducible k-points): 17 s on 4 vCPUs (Intel Xeon).", "BoltzTraP2, band interpolation and search for valleys (8 atoms, 10 bands, 203 irreducible k-points): 19 s on 4 vCPUs (Intel Xeon).", "Together these used 14 vCPU-minutes."]}}